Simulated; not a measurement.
{"formula": "CaNb2O6", "space_group": "Pbcn", "property": "spin–orbit splittings at the band edges", "method": {"name": "r²SCAN with spin–orbit coupling", "program": "dft", "known_error": "In our tests on 11 semiconductors with no atom heavier than tellurium, r²SCAN's split-off energies were typically 5% under the measured ones (in Carrier and Wei, arXiv:cond-mat/0403409), while its gaps are usually too narrow, and its spin splittings have had only one test against measurement (Sakano et al., arXiv:1205.3005)."}, "notes": ["The bands, and so the gap, were made self-consistent with spin–orbit coupling, with no atom moved.", "The crystal has an inversion, which with time reversal keeps every level twofold, so no band's spins are split.", "Coordinates of k are in the reciprocal axes of the conventional cell.", "The remaining notes are on the crystal's structure and ground state.", "In a wide-gap oxide of Ti, V, Nb, Ta, Mo or W, the gap in r²SCAN is typically 0 to 15% below the measured edge of absorption, by our tests."], "structure": {"cell": {"a": 15.001, "b": 5.784, "c": 5.218}, "sites": [["Ca", "4c", 0, 0.2221, 0.25], ["Nb", "8d", 0.1651, 0.3138, 0.7009], ["O", "8d", 0.0884, 0.0986, 0.5954], ["O", "8d", 0.0997, 0.4304, 0.9916], ["O", "8d", 0.243, 0.3599, 0.3766]], "relaxed_in": "r²SCAN", "starting_structure": "a measured one from the Crystallography Open Database"}, "values": {"r²SCAN_gap_without_the_coupling_eV": 4.22, "r²SCAN_gap_with_the_coupling_eV": 4.22, "valence_top_at": "near k = (0, 0, 0.32)", "conduction_bottom_at": "Γ", "valence_spin_splitting_meV": 0, "valence_spin_splitting_coefficient_α_eV_Å": 0, "conduction_spin_splitting_meV": 0, "conduction_spin_splitting_coefficient_α_eV_Å": 0}, "ground_state": {"method": "r²SCAN", "program": "dft", "energy_above_hull_meV_per_atom": 0, "magnetic_order": "none"}, "notes_on_the_results": {"notes": ["Without the coupling, neither edge is a threefold level that lies clear of the other bands, so no split-off energy is given."]}, "run_times": {"this_property": ["r²SCAN+SOC single point with band energies (36 atoms, 24 k-points, with a search for the band edges): 22 min on 16 vCPUs (AMD EPYC)."]}}